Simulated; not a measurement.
{"formula": "K2Mg(H2P2O7)2·2H2O", "space_group": "P-1", "property": "phonon spectrum", "method": {"name": "harmonic phonons by finite displacements in r²SCAN", "program": "The DFT code for the forces and phonopy 4.13 for the interpolation, with our own scripts for the force constants and sums", "known_error": "In our tests of r²SCAN on insulators without moments, the highest optical frequency at Γ, without any longitudinal shift, was typically 1.3% from the measured one (91 crystals) and the entropy at 298 K 1.2% (62), with nine in ten within about 6 and 4%, but one soft polar mode was 30% too low."}, "notes": ["The force constants are from frozen waves at 8 distinct wavevectors, on a superlattice that is at least 13 Å across.", "The LO–TO splitting is from Born charges and ε∞ found by perturbation theory with r²SCAN.", "The optical frequencies at Γ are without the shift of the longitudinal modes.", "The sums over the modes are given whether or not the crystal survives to each temperature, and leave out anharmonicity and thermal expansion.", "An instability between the calculated wavevectors could be missed, as could a weak one to a uniform strain.", "The Debye temperature is that of a Debye spectrum with the same mean frequency, and can lie far from the usual one, which rests on the sound waves.", "The dispersion's lines are in the reciprocal axes of the conventional cell, and run from Γ up to the wave that doubles the primitive cell. A point with * is interpolated, which is least sure for the lowest branches, and can make a real mode imaginary. At ζ = 0 the longitudinal modes have their shift for that direction. Only the lowest and the highest modes are listed, and … stands for the rest.", "Wavevectors q are in the reciprocal axes of the conventional cell.", "The remaining notes are on the crystal's structure and ground state.", "The gap in r²SCAN is typically 20 to 30% too narrow, by our tests."], "values": {"has_imaginary_modes": false, "highest_frequency_cm-1": 3477, "optical_frequencies_at_gamma_cm-1": [53, 64, 67, 74, 75, 91, 94, 104, 112, 122, 127, 135, 141, 152, 152, 170, 172, 179, 194, 203, 209, 214, 232, 244, 256, 262, 281, 303, 314, 325, 334, 346, 364, 369, 376, 402, 409, 434, 453, 468, 474, 474, 510, 510, 532, 533, 550, 571, 580, 583, 667, 668, 724, 730, 788, 788, 806, 808, 897, 899, 912, 923, 954, 961, 978, 980, 982, 995, 1069, 1086, 1099, 1118, 1175, 1183, 1197, 1223, 1305, 1311, 1362, 1364, 1685, 1687, 2539, 2597, 2628, 2641, 3412, 3415, 3445, 3445], "highest_longitudinal_frequency_at_gamma_cm-1": 3477, "frequencies_at_zone_boundary_cm-1": {"q = (0, 0, 1/2)": [31, 33, 57, 65, 70, 77, 85, 93, 96, 104, 108, 111, 122, 122, 131, 135, 144, 154, 155, 168, 187, 197, 203, 210, 213, 240, 246, 253, 262, 276, 308, 321, 326, 333, 345, 359, 370, 375, 412, 413, 430, 453, 469, 472, 492, 505, 510, 537, 540, 544, 568, 582, 584, 666, 675, 724, 736, 786, 791, 801, 812, 892, 905, 912, 926, 959, 962, 979, 981, 984, 993, 1073, 1095, 1099, 1122, 1176, 1186, 1216, 1235, 1306, 1325, 1364, 1365, 1687, 1687, 2540, 2623, 2646, 2667, 3415, 3431, 3443, 3455], "q = (1/2, 0, 0)": [38, 46, 60, 68, 74, 78, 81, 89, 89, 102, 102, 122, 122, 129, 131, 137, 145, 160, 162, 171, 187, 191, 200, 214, 216, 240, 253, 262, 266, 279, 302, 313, 319, 331, 347, 352, 365, 370, 415, 428, 440, 459, 462, 476, 494, 508, 515, 535, 538, 550, 571, 579, 590, 668, 670, 726, 727, 792, 792, 806, 808, 889, 914, 920, 952, 969, 972, 981, 983, 995, 1030, 1054, 1091, 1101, 1131, 1177, 1181, 1208, 1208, 1306, 1316, 1361, 1367, 1686, 1687, 2543, 2574, 2674, 2707, 3413, 3417, 3445, 3446], "q = (0, 1/2, 0)": [40, 44, 50, 61, 67, 73, 89, 94, 99, 100, 104, 113, 119, 121, 131, 131, 144, 152, 171, 182, 182, 187, 202, 212, 227, 229, 237, 247, 263, 279, 304, 316, 329, 337, 344, 363, 367, 383, 408, 417, 432, 456, 458, 474, 476, 506, 514, 540, 541, 561, 562, 581, 582, 668, 672, 727, 730, 784, 800, 801, 810, 891, 908, 908, 928, 961, 962, 978, 979, 984, 995, 1072, 1097, 1113, 1123, 1183, 1195, 1212, 1223, 1305, 1310, 1365, 1373, 1686, 1687, 2540, 2606, 2621, 2658, 3413, 3414, 3447, 3463], "q = (1/2, 0, 1/2)": [44, 65, 68, 73, 76, 81, 85, 88, 95, 100, 100, 114, 122, 123, 136, 136, 142, 158, 160, 176, 189, 198, 203, 209, 226, 240, 244, 255, 272, 280, 306, 313, 320, 331, 338, 351, 358, 367, 420, 428, 440, 459, 462, 480, 490, 508, 512, 536, 543, 545, 570, 578, 589, 665, 678, 726, 727, 789, 794, 801, 813, 887, 914, 924, 944, 967, 975, 977, 982, 992, 1003, 1057, 1089, 1108, 1132, 1182, 1188, 1201, 1231, 1306, 1312, 1364, 1366, 1686, 1687, 2544, 2587, 2656, 2719, 3414, 3423, 3447, 3448], "q = (1/2, 1/2, 0)": [51, 58, 61, 66, 80, 84, 86, 93, 94, 102, 110, 113, 122, 129, 138, 140, 146, 164, 164, 174, 181, 186, 198, 217, 226, 228, 232, 264, 267, 285, 299, 310, 318, 338, 342, 347, 368, 374, 418, 431, 438, 448, 468, 479, 488, 509, 517, 533, 548, 558, 568, 572, 580, 668, 672, 726, 729, 786, 799, 801, 806, 884, 909, 929, 947, 970, 975, 979, 982, 992, 1002, 1055, 1091, 1122, 1125, 1189, 1192, 1202, 1205, 1306, 1313, 1364, 1372, 1686, 1688, 2544, 2576, 2643, 2716, 3413, 3415, 3447, 3456], "q = (0, 1/2, 1/2)": [55, 56, 61, 63, 73, 80, 91, 93, 96, 104, 108, 119, 120, 122, 129, 132, 142, 152, 152, 171, 179, 208, 211, 214, 224, 232, 242, 249, 257, 276, 305, 317, 321, 336, 348, 360, 374, 376, 409, 410, 432, 457, 457, 472, 477, 507, 513, 534, 548, 556, 559, 581, 582, 669, 676, 723, 734, 783, 796, 803, 807, 897, 898, 913, 926, 954, 964, 978, 980, 984, 994, 1068, 1081, 1103, 1137, 1172, 1187, 1206, 1238, 1308, 1313, 1365, 1380, 1686, 1688, 2539, 2614, 2637, 2649, 3415, 3424, 3448, 3460], "q = (1/2, 1/2, 1/2)": [58, 64, 64, 76, 80, 85, 89, 90, 93, 97, 106, 113, 120, 123, 131, 140, 148, 158, 168, 176, 183, 202, 207, 215, 225, 235, 245, 254, 267, 282, 299, 311, 317, 336, 341, 350, 365, 369, 417, 430, 441, 447, 468, 478, 490, 507, 508, 528, 553, 557, 567, 573, 580, 671, 674, 723, 732, 786, 794, 804, 807, 885, 918, 922, 941, 965, 974, 977, 983, 992, 998, 1049, 1091, 1101, 1142, 1182, 1185, 1204, 1225, 1305, 1312, 1367, 1374, 1686, 1687, 2541, 2584, 2673, 2686, 3415, 3420, 3449, 3455]}, "dispersion_cm-1": {"(ζ, 0, 0)": {"ζ = 0": [0, 0, 0, 53, 64, 74, 74, 75, 91, 95, 104, 112, 122, 127, 140, 141, 152, "…", 2704, 3412, 3418, 3445, 3447], "ζ = 1/4*": [21, 28, 55, 65, 69, 75, 79, 80, 90, 102, 108, 108, 119, 125, 134, "…", 2706, 3412, 3418, 3445, 3446], "ζ = 1/2": [38, 46, 60, 68, 74, 78, 81, 89, 89, 102, 102, 122, 123, 129, 131, 137, "…", 2707, 3413, 3417, 3445, 3446]}, "(0, ζ, 0)": {"ζ = 0": [0, 0, 0, 53, 64, 68, 74, 79, 91, 97, 104, 112, 122, 127, 138, 141, 152, 152, "…", 2641, 3412, 3415, 3445, 3463], "ζ = 1/4*": [24, 25, 46, 60, 65, 70, 73, 89, 94, 103, 104, 111, 123, 125, 136, "…", 2652, 3413, 3415, 3446, 3463], "ζ = 1/2": [39, 44, 50, 61, 67, 73, 89, 94, 99, 100, 104, 113, 119, 121, 131, "…", 2658, 3413, 3414, 3447, 3463]}, "(0, 0, ζ)": {"ζ = 0": [0, 0, 0, 53, 64, 71, 74, 77, 91, 94, 104, 121, 121, 127, 136, 141, 152, 153, "…", 2668, 3412, 3431, 3445, 3454], "ζ = 1/4*": [21, 23, 50, 59, 63, 72, 79, 86, 92, 97, 106, 117, 118, 128, 132, "…", 2668, 3414, 3431, 3444, 3455], "ζ = 1/2": [31, 33, 57, 65, 70, 77, 85, 93, 96, 104, 108, 111, 122, 122, 131, "…", 2667, 3415, 3431, 3443, 3455]}}, "density_of_states": {"bin_width_cm-1": 200, "percent_of_modes": [24, 17, 16, 6, 13, 7, 6, 0, 2, 0, 0, 0, 2, 3, 0, 0, 0, 4]}, "mean_frequency_cm-1": 777, "mean_frequency_by_element_cm-1": {"K": 102, "Mg": 324, "H": 1631, "P": 635, "O": 499}, "debye_temperature_of_the_mean_frequency_K": 1491, "widest_gap_cm-1": 849, "branch_groups": [{"branches": 30, "range_cm-1": [0, 286], "kinetic_energy_percent": {"O": 63, "K": 20, "P": 12}}, {"branches": 8, "range_cm-1": [299, 384], "kinetic_energy_percent": {"O": 76, "Mg": 14}}, {"branches": 3, "range_cm-1": [401, 441], "kinetic_energy_percent": {"O": 75, "Mg": 17}}, {"branches": 12, "range_cm-1": [447, 592], "kinetic_energy_percent": {"O": 74, "P": 21}}, {"branches": 2, "range_cm-1": [665, 678], "kinetic_energy_percent": {"H": 91}}, {"branches": 2, "range_cm-1": [722, 736], "kinetic_energy_percent": {"O": 46, "P": 39, "H": 15}}, {"branches": 4, "range_cm-1": [783, 813], "kinetic_energy_percent": {"H": 87, "O": 11}}, {"branches": 10, "range_cm-1": [883, 1039], "kinetic_energy_percent": {"O": 48, "H": 38, "P": 13}}, {"branches": 1, "range_cm-1": [1049, 1073], "kinetic_energy_percent": {"O": 63, "P": 31}}, {"branches": 3, "range_cm-1": [1081, 1142], "kinetic_energy_percent": {"O": 63, "P": 34}}, {"branches": 4, "range_cm-1": [1172, 1240], "kinetic_energy_percent": {"O": 54, "P": 40}}, {"branches": 2, "range_cm-1": [1305, 1325], "kinetic_energy_percent": {"H": 91}}, {"branches": 2, "range_cm-1": [1361, 1380], "kinetic_energy_percent": {"H": 87}}, {"branches": 2, "range_cm-1": [1685, 1689], "kinetic_energy_percent": {"H": 94}}, {"branches": 1, "range_cm-1": [2538, 2544], "kinetic_energy_percent": {"H": 92}}, {"branches": 3, "range_cm-1": [2574, 2724], "kinetic_energy_percent": {"H": 92}}, {"branches": 2, "range_cm-1": [3412, 3434], "kinetic_energy_percent": {"H": 95}}, {"branches": 2, "range_cm-1": [3443, 3477], "kinetic_energy_percent": {"H": 93}}], "zero_point_energy_meV_per_atom": 144.6, "vibrational_free_energy_meV_per_atom": {"50 K": 144, "100 K": 143, "200 K": 135, "298 K": 122, "600 K": 55, "1000 K": -78}, "vibrational_entropy_J_per_K_mol_atoms": {"50 K": 1.6, "100 K": 4.7, "200 K": 10.4, "298 K": 15.2, "600 K": 26.6, "1000 K": 37.0}, "isochoric_heat_capacity_J_per_K_mol_atoms": {"50 K": 2.9, "100 K": 6.1, "200 K": 10.6, "298 K": 13.6, "600 K": 18.9, "1000 K": 21.6}, "isochoric_specific_heat_at_298_K_J_per_g_K": 0.862, "mean_on_site_force_constant_N_per_m": {"K": 29, "Mg": 175, "H": 219, "P": 1054, "O": 416}, "rms_displacement_along_one_axis_at_298_K_Å": {"K": 0.17, "Mg": 0.111, "H": 0.173, "P": 0.109, "O": 0.138}, "rms_displacement_along_one_axis_at_0_K_Å": {"K": 0.07, "Mg": 0.055, "H": 0.13, "P": 0.047, "O": 0.067}, "rms_displacement_by_axis_at_298_K_Å": {"K": {"a": 0.171, "b": 0.167, "c": 0.159}, "Mg": {"a": 0.109, "b": 0.11, "c": 0.105}, "H": {"a": 0.179, "b": 0.173, "c": 0.164}, "P": {"a": 0.102, "b": 0.114, "c": 0.104}, "O": {"a": 0.134, "b": 0.143, "c": 0.127}}}, "structure": {"cell": {"a": 6.829, "b": 7.374, "c": 7.58, "alpha": 80.6, "beta": 72.13, "gamma": 82.76}, "sites": [["K", "2i", 0.3832, 0.7593, 0.2063], ["Mg", "1a", 0, 0, 0], ["H", "2i", 0.118, 0.3119, 0.782], ["H", "2i", 0.1298, 0.1748, 0.6406], ["H", "2i", 0.2552, 0.4499, 0.0288], ["H", "2i", 0.4463, 0.2259, 0.4248], ["P", "2i", 0.1772, 0.2237, 0.2532], ["P", "2i", 0.2514, 0.6845, 0.7413], ["O", "2i", 0.056, 0.2047, 0.7668], ["O", "2i", 0.0642, 0.7269, 0.6483], ["O", "2i", 0.2005, 0.1032, 0.1053], ["O", "2i", 0.2372, 0.8215, 0.8712], ["O", "2i", 0.2477, 0.4852, 0.83], ["O", "2i", 0.2644, 0.1432, 0.4108], ["O", "2i", 0.2707, 0.4125, 0.1609], ["O", "2i", 0.4365, 0.7101, 0.5601]], "relaxed_in": "r²SCAN", "starting_structure": "a measured one from the Crystallography Open Database"}, "ground_state": {"method": "r²SCAN", "program": "dft", "energy_above_hull_meV_per_atom": 0, "magnetic_order": "none"}, "notes_on_the_results": {"notes": ["The zone's boundary is listed only where a wave doubles the cell. The softest mode there has 51% of its kinetic energy on O, 25% on P and 18% on K."]}, "run_times": {"this_property": ["r²SCAN single point, 438 runs: from 5 s (31 atoms, 32 k-points) to 33 s (62 atoms, 16 k-points) on 16 vCPUs (AMD EPYC), summing to 1.9 h.", "r²SCAN DFPT permittivity and Born charges with their ground state (31 atoms, 36 k-points, further k-points of its own for the field's response): 19 s on 16 vCPUs (AMD EPYC).", "phonopy, phonon spectrum and thermal properties from given force constants (31 atoms): 18 s on 4 vCPUs (AMD EPYC).", "phonopy, phonon density of states from given force constants (31 atoms): 7 s on 4 vCPUs (AMD EPYC).", "phonopy, phonon dispersion from given force constants (31 atoms): 2 s on 4 vCPUs (AMD EPYC).", "Together these used 30 vCPU-hours."]}}